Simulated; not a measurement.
{"reaction": "Ba(allyl)2 → Ba(allyl) + allyl", "what": "Loss of allyl from bis(allyl)barium as a radical, in the gas", "ligands": {"allyl": "allyl"}, "about": "Each species is calculated as one uncharged molecule in vacuum, in its lowest form found, whatever its form in a real solid, liquid or vapour. Molecules are chosen to fill series, and some have never been made.", "series": ["Loss of allyl from M(allyl)2 as a radical, in the gas", "Loss of X from BaX2 as a radical, in the gas"], "method": {"program": "The DFT code, in Gaussian basis sets, with all electrons and scalar relativity (X2C).", "structures": "Shapes, conformers and spins were searched with the learned potential OrbMol-v2. The lowest few of each spin were then relaxed in PBE0-D3(BJ), which also gave the harmonic vibrations. That used x2c-TZVPPall on C and H, and the energies' basis on other atoms.", "energies": "Single points on those structures, each with a search for lower electronic states, in x2c-TZVPPall (quadruple zeta from K on) with added diffuse functions, and with no counterpoise correction. Open shells are unrestricted, and so is a singlet where that lowers it. Each species has the spin that is lowest in ωB97M-V, which is the main method. ωB97M(2) is a double hybrid.", "CCSD(T)": "On restricted Hartree–Fock orbitals, in x2c-TZVPPall, plus MP2's change on going to x2c-QZVPPall with added diffuse functions. Hf to Hg instead have cc-pwCVTZ-PP and cc-pwCVQZ-PP, with core potentials. The valence is correlated, with any shells just under it, and the rest is frozen. It isn't extrapolated to a complete basis. Where CCSD(T)'s reference wasn't Hartree–Fock's lowest determinant, both runs of MP2 kept that reference, by maximum overlap. ", "thermal_terms": "An ideal gas at 1 bar, of rigid rotors with PBE0-D3(BJ)'s unscaled harmonic vibrations. The entropy of modes under about 100 cm⁻¹ is damped by Grimme's formula. Only one conformer counts, so entropies and free energies of floppy molecules are rough. All the methods share these terms, and the spin–orbit shift.", "charges_and_bond_orders": "Intrinsic charges and spin populations come from the DFT code's own form of intrinsic atomic orbitals, and bond orders are Wiberg–Mayer indices in similar orbitals.", "spin_orbit_coupling": "Its shift is that of self-consistent two-component PBE0, in a triple-zeta basis with spin–orbit core potentials on heavy atoms. A light degenerate radical has its first-order lowering instead, and a free F, Cl or Br atom has its hydride's shift plus that lowering (an atom's from the DFT code's built-in PBE atom)."}, "check_against_measurements": "This reaction counts as unchecked, as the check had too few cases like it. On 36 measured main-group bond enthalpies (nearly all to H, halogens or alkyls, and none of them to Ga or In), ωB97M-V is off by a mean of 10 kJ/mol (3.1%), and passes the marks that were set beforehand.", "check_of_the_search": "Of 139 random reactions that were searched again, with 2.5 times the effort and other random starts, 0 of 263 species and 2 of 32 saddles came out over 4 kJ/mol lower. The largest fall in a barrier was 41 kJ/mol (13%). The reaction enthalpies moved by a mean of 0.1 kJ/mol (0.04%). That leaves out 1 whose repeat hadn't ended.", "doubts": ["Some of these results are doubtful; see the notes after them."], "products_less_reactants": {"enthalpy_at_298_K_kJ_per_mol": {"ωB97M-V": 248.1, "PBE0-D3(BJ)": 229.2, "r²SCAN-D4": 222.9, "ωB97M(2)": 234.1, "CCSD(T)": 229.5}, "agreement": "The 5 values agree on its sign. They span 25 kJ/mol, or 10% of ωB97M-V's.", "its_parts_kJ_per_mol": {"ωB97M-V electronic energy": 252.4, "spin–orbit shift": 0.1, "PBE0-D3(BJ) zero-point energy": -3.7, "heating to 298 K": -0.7}, "PBE0-D3(BJ)_entropy_at_298_K_J_per_mol_K": 165, "ωB97M-V_Gibbs_energy_at_1_bar_kJ_per_mol": {"298 K": 199, "500 K": 163, "700 K": 128}, "D3(BJ)_dispersion's_part_of_PBE0's_value_kJ_per_mol": 7.0}, "the_broken_bond_in_PBE0-D3(BJ)": {"ligand": "allyl", "binds": "by 3 of its 3 possible donor atoms", "distances_Å": {"Ba–C": [2.85, 2.876, 2.898]}, "sum_of_those_bonds'_orders": 0.39, "ligand's_intrinsic_charge_e": -0.96, "ligand's_Bader_charge_e": -0.74, "electronic_energy_to_part_the_unrelaxed_fragments_kJ_per_mol": 254, "their_relaxation_afterwards_kJ_per_mol": {"the rest": -2, "the ligand": -21}}, "ceilings_on_the_rate": {"method": "A rough ceiling, as no path was searched: the equilibrium constant, times the rate at which the two products would rejoin if every collision of hard spheres 5 Å across did so, and at most kT/h. A barrier to rejoining, a change of spin or the need to line up makes the real rate lower, perhaps by powers of ten. It's the forward rate alone, in the high-pressure limit, so a small molecule at a reactor's pressure can be far slower, and a surface far faster. The rates aren't checked against measurements, and an error of 10 kJ/mol changes one 8-fold at 300 °C. The methods share their entropies, whose error can be tenfold too, and isn't in the spread.", "200 °C": {"log10_of_the_rate_per_s": {"ωB97M-V": -8.7, "PBE0-D3(BJ)": -6.6, "r²SCAN-D4": -5.9, "ωB97M(2)": -7.2, "CCSD(T)": -6.7}, "spread_across_methods_in_powers_of_ten": 2.8, "in_ωB97M-V": {"set_by": "the products' parting", "ΔH_kJ_per_mol": 246, "log10_of_the_prefactor_of_exp(−ΔH/RT)_per_s": 18.4}}, "300 °C": {"log10_of_the_rate_per_s": {"ωB97M-V": -3.9, "PBE0-D3(BJ)": -2.2, "r²SCAN-D4": -1.6, "ωB97M(2)": -2.6, "CCSD(T)": -2.2}, "spread_across_methods_in_powers_of_ten": 2.3, "in_ωB97M-V": {"set_by": "the products' parting", "ΔH_kJ_per_mol": 244, "log10_of_the_prefactor_of_exp(−ΔH/RT)_per_s": 18.3}}, "400 °C": {"log10_of_the_rate_per_s": {"ωB97M-V": -0.6, "PBE0-D3(BJ)": 0.9, "r²SCAN-D4": 1.4, "ωB97M(2)": 0.5, "CCSD(T)": 0.9}, "spread_across_methods_in_powers_of_ten": 2.0, "in_ωB97M-V": {"set_by": "the products' parting", "ΔH_kJ_per_mol": 242, "log10_of_the_prefactor_of_exp(−ΔH/RT)_per_s": 18.3}}}, "species": [{"species": "Ba(allyl)2", "name": "bis(allyl)barium", "formula": "C6H10Ba", "spin": "singlet", "starts_relaxed": {"by the learned potential": 32, "by DFT, until clearly higher": 2}, "in_PBE0-D3(BJ)": {"bonds_to_the_centre": [{"ligand": "allyl", "count": 2, "binds": "by 3 of its 3 possible donor atoms", "distances_Å": {"Ba–C": [2.85, 2.876, 2.898]}, "sum_of_those_bonds'_orders": 0.39, "ligand's_intrinsic_charge_e": -0.96}], "angles_degrees": {"allyl–Ba–allyl": [169]}, "centre's_charge_e": {"intrinsic": 1.92, "Bader": 1.47}, "dipole_moment_D": 1.5, "highest_filled_level_eV": -5.05, "orbital_gap_eV": 3.96, "zero_point_energy_kJ_per_mol": 355.2, "entropy_at_298_K_J_per_mol_K": 416, "strongest_harmonic_infrared_bands_[cm⁻¹,km/mol]": [[244, 90], [654, 334], [783, 230], [1269, 128], [1587, 414]], "atoms_Å": "Ba 0.000 0.000 0.000; C 0.655 2.742 -0.420; C 0.040 2.778 0.825; C 0.388 2.066 1.963; H 0.293 3.373 -1.222; H 1.706 2.457 -0.491; H -0.925 3.287 0.862; H 1.415 1.716 2.088; H -0.169 2.200 2.881; C 1.285 -2.311 -1.064; C -0.008 -2.771 -0.849; C -1.189 -2.244 -1.350; H 2.126 -2.836 -0.630; H 1.509 -1.742 -1.968; H -0.120 -3.519 -0.062; H -2.137 -2.712 -1.117; H -1.171 -1.663 -2.274"}}, {"species": "Ba(allyl)", "name": "(allyl)barium", "formula": "C3H5Ba", "spin": "doublet", "⟨S²⟩_in_ωB97M-V": 0.75, "starts_relaxed": {"by the learned potential": 24, "by DFT, until clearly higher": 1}, "in_PBE0-D3(BJ)": {"bonds_to_the_centre": [{"ligand": "allyl", "count": 1, "binds": "by 3 of its 3 possible donor atoms", "distances_Å": {"Ba–C": [2.807, 2.807, 2.841]}, "sum_of_those_bonds'_orders": 0.47, "ligand's_intrinsic_charge_e": -0.98}], "centre's_charge_e": {"intrinsic": 0.98, "Bader": 0.73}, "centre's_intrinsic_spin_population": 0.97, "dipole_moment_D": 1.67, "highest_filled_level_eV": -3.23, "orbital_gap_eV": 1.77, "zero_point_energy_kJ_per_mol": 177.7, "entropy_at_298_K_J_per_mol_K": 324, "strongest_harmonic_infrared_bands_[cm⁻¹,km/mol]": [[246, 22], [793, 173], [1272, 32], [1588, 60], [3101, 19]], "atoms_Å": "Ba 0.000 0.000 0.000; C 2.059 1.294 1.403; C 0.916 1.913 1.890; C -0.179 1.299 2.482; H 2.844 1.880 0.943; H 2.372 0.334 1.814; H 0.774 2.952 1.590; H -1.026 1.888 2.809; H -0.055 0.340 2.985"}}, {"species": "allyl", "name": "allyl radical", "formula": "C3H5", "smiles": "[CH2]C=C", "spin": "doublet", "⟨S²⟩_in_ωB97M-V": 0.783}], "notes_on_the_results": {"doubts": ["The DFT code warned of allyl in CCSD(T) (reference not lowest), so that method's value is less sure."]}, "run_times": ["search over shapes, conformers and spins, with the learned potential OrbMol-v2, 3 runs (8 to 17 atoms): 24 to 84 s each on 4 vCPUs (AMD EPYC).", "PBE0-D3(BJ) relaxations and vibrations, in the DFT code (17 atoms): 314 s on 8 vCPUs (AMD EPYC).", "single points in four functionals, with PBE0's charges and bond orders, in the DFT code (17 atoms): 171 s on 8 vCPUs (AMD EPYC).", "PBE0-D3(BJ) relaxations and vibrations, in the DFT code, 2 runs (8 to 9 atoms): 36 to 418 s each on 4 vCPUs (AMD EPYC).", "single points in four functionals, with PBE0's charges and bond orders, in the DFT code, 2 runs (8 to 9 atoms): 14 to 282 s each on 4 vCPUs (AMD EPYC).", "PBE0 single points without and with spin–orbit coupling, in the DFT code (17 atoms): 12 s on 8 vCPUs (AMD EPYC).", "CCSD(T) in a triple-zeta basis, and MP2 in a quadruple-zeta one, in the DFT code, 2 runs (9 to 17 atoms): 205 to 313 s each on 16 vCPUs (AMD EPYC).", "PBE0 single points without and with spin–orbit coupling, in the DFT code, 2 runs (8 to 9 atoms): 6 to 69 s each on 4 vCPUs (AMD EPYC).", "CCSD(T) in a triple-zeta basis, and MP2 in a quadruple-zeta one, in the DFT code, 2 runs (8 atoms): 27 to 34 s each on 8 vCPUs (AMD EPYC).", "PBE0-D3(BJ) single points of the two unrelaxed fragments, in the DFT code (9 atoms): 21 s on 4 vCPUs (AMD EPYC)."]}